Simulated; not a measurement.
{"formula": "Ti6Bi2As", "space_group": "P-62m", "property": "electric field gradients and quadrupole couplings", "method": {"name": "r²SCAN", "program": "dft", "known_error": "In our tests on 74 crystals, 83 quadrupole couplings of various elements lay typically 10% from the measured ones, and within 25% four times in five, though small ones can be far off."}, "notes": ["The gradients are for atoms at rest. Vzz is the tensor's principal value of largest size. A coupling is the size of eQVzz/h, for the isotope's tabulated quadrupole moment Q (Stone, IAEA, INDC(NDS)-0833, 2021, and for Bi arXiv:2503.19488). A site's number counts its element's sites in the structure's order. The gradients are calculated with harder PAW data than usual, which can change the gradients at elements other than Bi by about a tenth.", "Spin–orbit coupling is left out, which can move the gradients at and beside Bi. In our tests it moved some heavy elements' by next to nothing, and Bi's in Bi₂Se₃ by over half."], "caution": "Some of these results are doubtful; see the notes after them.", "values": {"sites": {"Ti1": {"Vzz_1e21_V_per_m2": -1.92, "asymmetry": 0.76, "isotope": "49Ti", "quadrupole_coupling_size_MHz": 11.5, "highest_NQR_line_MHz": 2.3}, "Ti2": {"Vzz_1e21_V_per_m2": 2.54, "asymmetry": 0.99, "isotope": "49Ti", "quadrupole_coupling_size_MHz": 15.1, "highest_NQR_line_MHz": 2.91}, "Bi": {"Vzz_1e21_V_per_m2": 11.1, "asymmetry": 0.0, "Vzz_axis": "along c", "isotope": "209Bi", "quadrupole_coupling_size_MHz": 114, "highest_NQR_line_MHz": 18.9}, "As": {"Vzz_1e21_V_per_m2": -4.41, "asymmetry": 0.0, "isotope": "75As", "quadrupole_coupling_size_MHz": 33.1, "highest_NQR_line_MHz": 16.6}}}, "structure": {"cell": {"a": 7.265, "c": 3.674}, "sites": [["Ti", "3f", 0.2388, 0, 0], ["Ti", "3g", 0.6308, 0, 0.5], ["Bi", "2c", "1/3", "2/3", 0], ["As", "1b", 0, 0, 0.5]], "relaxed_in": "r²SCAN", "starting_structure": "a calculated one from the Alexandria database"}, "ground_state": {"method": "r²SCAN", "program": "dft", "energy_above_hull_meV_per_atom": 30, "magnetic_order": "none"}, "notes_on_the_results": {"notes": ["By Löwdin's projections, Bi's p orbital along the axis of Vzz holds 1.26 electrons, and the two across it 1.32 each on average. These counts move charge from anions to cations, so they compare only between sites with like neighbours, and to about 0.03 electron. In our tests an imbalance of under 0.2 electron followed the gradient poorly.", "At Ti1, Ti2 and As, a coarser mesh of k-points may change the gradient by up to a quarter, or by 0.04 × 10²¹ V/m² where it is small.", "Where the asymmetry is near 1, Vzz's sign and axis say little."]}, "run_times": {"this_property": ["r²SCAN single point with electric field gradients (9 atoms, 3,168 k-points, 800 eV cutoff): 53 s on 16 vCPUs (AMD EPYC).", "r²SCAN single point with electric field gradients (9 atoms, 1,377 k-points, 800 eV cutoff): 1.9 min on 4 vCPUs (AMD EPYC).", "r²SCAN single point (9 atoms, 686 k-points): 33 s on 4 vCPUs (AMD EPYC).", "Together these used 24 vCPU-minutes."]}}